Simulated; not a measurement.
{"material": "amorphous Pr₂Si₂O₇ on GaN", "family": "amorphous insulators on GaN and silicon carbide", "design": {"channel": "GaN", "host": "Si", "guest": "Pr", "share": 0.5, "nitrogen": 0}, "what": "one periodic stack of amorphous Pr₂Si₂O₇ and GaN(0001), with two interfaces", "formula": "Ga120Pr20H18N120O79Si20", "method": "Quenched from the melt with the learned potential PET-MAD, and partly relaxed in r²SCAN (our DFT code) with the channel's inner planes held. The barriers use this stack's line-up, HSE06 edges for the channel, and dielectric-dependent PBE0 edges for the vibrating glass. The channel is two mirrored halves, whose backs are capped with hydrogen and face each other across a gap.", "check_against_measurements": {"summary": "Barriers for holes were compared with 18 photoemission values from three groups, mostly of simple oxides on GaN. A change of insulator within one group's values was 0.63 eV off, against 1.03 eV for predicting no change, but among the metal oxides alone it was hardly better than predicting no change. Barriers for electrons failed the same check (1.6 eV off, no better than no change), and oxynitrides, the interface's own dipole and the other properties are unchecked.", "properties": {"barrier for holes": {"bar": "missed, with an error in a change of 0.63 eV, where 0.5 was allowed and predicting no change gives 1.03", "least_change_taken_as_resolved": "0.65 eV"}}, "failed": {"barrier for electrons": "an error in a change of 1.63 eV, against a bar of 0.50 and 1.60 for predicting no change"}}, "known_limit": "Against 12 measured cases on GaN and SiC, ten of this method's conduction edges were within about 0.8 eV, as often high as low. MgO's was about 3 eV too low, and that of an oxide of Al and Ti 1.5 eV too high. So a change in the barrier for electrons between insulators was no better than predicting none. Where our DFT code holds a lanthanide's 4f shell in the core, it uses pslibrary's PAW files with an added f projector. That projector was set by agreement with VASP, so a repeat in VASP isn't wholly independent.", "caveats": ["The learned potential treated Pr as La. DFT has Pr with its 4f shell in the core, so the edges leave out any 4f levels.", "By our own rule, a cell is partly crystallised if its cations' strongest Bragg peak is over half a perfect crystal's. Glassy ones have 0.15 to 0.4 of it, and some lie between.", "The hybrid's gaps of these glasses can miss those of real films by about 2 eV either way. Silica's is 9.9 eV against a measured 8.9 (Afanas'ev and Stesmans, 2000), and MgO's barriers on GaN are 2.3 eV for holes and 0.1 for electrons, against a measured 1.2 and 2.8 (Supardan and colleagues, 2019)."], "against_photoemission": "This very pair wasn't compared. In the check's SiO₂ on GaN, the barrier for holes is within 0.1 eV of the median of 2 series of measurements (whose values span 1.2 eV). This design may miss by another amount.", "quench_ps": 13.8, "partly_crystallised": false, "strongest_bragg_peak_of_the_cations": 0.191, "barriers_ev": {"electrons": 2.622, "holes": 0.988}, "r2scan_gap_at_one_k_point_ev": 2.027, "largest_force_left_ev_angstrom": 0.576, "structure_from_learned_potential": {"lattice_angstrom": [[9.567, 5.524, 0.0], [-9.567, 5.524, 0.0], [0.0, 0.0, 47.39]], "sites_fractional": [["Ga", 0.9974, 0.4943, 0.5916], ["Ga", 0.1674, 0.8283, 0.5911], ["Ga", 0.9992, 0.9937, 0.5927], ["Ga", 0.1622, 0.323, 0.5945], ["Ga", 0.3262, 0.6608, 0.5891], ["Ga", 0.3348, 0.1545, 0.5925], ["Ga", 0.495, 0.4947, 0.5893], ["Ga", 0.6594, 0.8259, 0.5933], ["Ga", 0.5175, 0.0037, 0.5917], ["Ga", 0.6708, 0.3389, 0.5913], ["Ga", 0.8346, 0.6681, 0.5891], ["Ga", 0.8109, 0.1492, 0.593], ["N", 0.1607, 0.6596, 0.5778], ["N", 0.3407, 0.9935, 0.5787], ["N", 0.1689, 0.1601, 0.5799], ["N", 0.3245, 0.4904, 0.5777], ["N", 0.4969, 0.8286, 0.5781], ["N", 0.4975, 0.3276, 0.5797], ["N", 0.6636, 0.6634, 0.578], ["N", 0.8295, 0.9922, 0.58], ["N", 0.6663, 0.1757, 0.5763], ["N", 0.835, 0.4997, 0.5771], ["N", 0.0037, 0.8329, 0.5775], ["N", 0.9908, 0.3202, 0.5816], ["Ga", 0.1655, 0.6659, 0.5366], ["Ga", 0.3348, 0.9993, 0.5373], ["Ga", 0.1671, 0.166, 0.538], ["Ga", 0.3314, 0.498, 0.5368], ["Ga", 0.5001, 0.8333, 0.5369], ["Ga", 0.4998, 0.3319, 0.5373], ["Ga", 0.6665, 0.6671, 0.5368], ["Ga", 0.8329, 0.9988, 0.5379], ["Ga", 0.6668, 0.1681, 0.5361], ["Ga", 0.8336, 0.4995, 0.5365], ["Ga", 0.001, 0.8339, 0.5367], ["Ga", 0.9988, 0.3312, 0.5384], ["N", 0.0, 0.5, 0.5237], ["N", 0.1667, 0.8333, 0.5237], ["N", 0.0, 0.0, 0.5237], ["N", 0.1667, 0.3333, 0.5237], ["N", 0.3333, 0.6667, 0.5237], ["N", 0.3333, 0.1667, 0.5237], ["N", 0.5, 0.5, 0.5237], ["N", 0.6667, 0.8333, 0.5237], ["N", 0.5, 0.0, 0.5237], ["N", 0.6667, 0.3333, 0.5237], ["N", 0.8333, 0.6667, 0.5237], ["N", 0.8333, 0.1667, 0.5237], ["Ga", 0.0, 0.5, 0.4824], ["Ga", 0.1667, 0.8333, 0.4824], ["Ga", 0.0, 0.0, 0.4824], ["Ga", 0.1667, 0.3333, 0.4824], ["Ga", 0.3333, 0.6667, 0.4824], ["Ga", 0.3333, 0.1667, 0.4824], ["Ga", 0.5, 0.5, 0.4824], ["Ga", 0.6667, 0.8333, 0.4824], ["Ga", 0.5, 0.0, 0.4824], ["Ga", 0.6667, 0.3333, 0.4824], ["Ga", 0.8333, 0.6667, 0.4824], ["Ga", 0.8333, 0.1667, 0.4824], ["N", 0.1667, 0.6667, 0.4689], ["N", 0.3333, 1.0, 0.4689], ["N", 0.1667, 0.1667, 0.4689], ["N", 0.3333, 0.5, 0.4689], ["N", 0.5, 0.8333, 0.4689], ["N", 0.5, 0.3333, 0.4689], ["N", 0.6667, 0.6667, 0.4689], ["N", 0.8333, 1.0, 0.4689], ["N", 0.6667, 0.1667, 0.4689], ["N", 0.8333, 0.5, 0.4689], ["N", 0.0, 0.8333, 0.4689], ["N", 1.0, 0.3333, 0.4689], ["Ga", 0.1667, 0.6667, 0.4276], ["Ga", 0.3333, 1.0, 0.4276], ["Ga", 0.1667, 0.1667, 0.4276], ["Ga", 0.3333, 0.5, 0.4276], ["Ga", 0.5, 0.8333, 0.4276], ["Ga", 0.5, 0.3333, 0.4276], ["Ga", 0.6667, 0.6667, 0.4276], ["Ga", 0.8333, 1.0, 0.4276], ["Ga", 0.6667, 0.1667, 0.4276], ["Ga", 0.8333, 0.5, 0.4276], ["Ga", 0.0, 0.8333, 0.4276], ["Ga", 1.0, 0.3333, 0.4276], ["N", 0.0, 0.5, 0.4141], ["N", 0.1667, 0.8333, 0.4141], ["N", 0.0, 0.0, 0.4141], ["N", 0.1667, 0.3333, 0.4141], ["N", 0.3333, 0.6667, 0.4141], ["N", 0.3333, 0.1667, 0.4141], ["N", 0.5, 0.5, 0.4141], ["N", 0.6667, 0.8333, 0.4141], ["N", 0.5, 0.0, 0.4141], ["N", 0.6667, 0.3333, 0.4141], ["N", 0.8333, 0.6667, 0.4141], ["N", 0.8333, 0.1667, 0.4141], ["Ga", 0.0, 0.5, 0.3728], ["Ga", 0.1667, 0.8333, 0.3728], ["Ga", 0.0, 0.0, 0.3728], ["Ga", 0.1667, 0.3333, 0.3728], ["Ga", 0.3333, 0.6667, 0.3728], ["Ga", 0.3333, 0.1667, 0.3728], ["Ga", 0.5, 0.5, 0.3728], ["Ga", 0.6667, 0.8333, 0.3728], ["Ga", 0.5, 0.0, 0.3728], ["Ga", 0.6667, 0.3333, 0.3728], ["Ga", 0.8333, 0.6667, 0.3728], ["Ga", 0.8333, 0.1667, 0.3728], ["N", 0.1667, 0.6667, 0.3593], ["N", 0.3333, 1.0, 0.3593], ["N", 0.1667, 0.1667, 0.3593], ["N", 0.3333, 0.5, 0.3593], ["N", 0.5, 0.8333, 0.3593], ["N", 0.5, 0.3333, 0.3593], ["N", 0.6667, 0.6667, 0.3593], ["N", 0.8333, 1.0, 0.3593], ["N", 0.6667, 0.1667, 0.3593], ["N", 0.8333, 0.5, 0.3593], ["N", 0.0, 0.8333, 0.3593], ["N", 1.0, 0.3333, 0.3593], ["H", 0.3333, 1.0, 0.3378], ["H", 0.1667, 0.1667, 0.3378], ["H", 0.3333, 0.5, 0.3378], ["H", 0.5, 0.8333, 0.3378], ["H", 0.6667, 0.6667, 0.3378], ["H", 0.6667, 0.1667, 0.3378], ["H", 0.8333, 0.5, 0.3378], ["H", 0.0, 0.8333, 0.3378], ["H", 1.0, 0.3333, 0.3378], ["Ga", 0.0091, 0.5013, 0.0008], ["Ga", 0.1634, 0.8314, 0.0015], ["Ga", 0.9976, 0.9957, 0.9949], ["Ga", 0.1686, 0.3321, 0.0024], ["Ga", 0.3367, 0.6731, 0.0002], ["Ga", 0.3323, 0.166, 0.0042], ["Ga", 0.4963, 0.4979, 1.0], ["Ga", 0.668, 0.8371, 0.997], ["Ga", 0.4999, 0.0077, 0.0001], ["Ga", 0.6753, 0.3539, 0.0008], ["Ga", 0.8268, 0.6469, 0.001], ["Ga", 0.8361, 0.1787, 0.9988], ["N", 0.1708, 0.6696, 0.0148], ["N", 0.3303, 0.9981, 0.0143], ["N", 0.1613, 0.1595, 0.0139], ["N", 0.3347, 0.5046, 0.0135], ["N", 0.5045, 0.841, 0.0123], ["N", 0.5012, 0.3357, 0.0143], ["N", 0.6661, 0.6666, 0.0116], ["N", 0.8348, 0.0053, 0.0104], ["N", 0.6668, 0.1766, 0.0121], ["N", 0.8468, 0.499, 0.0169], ["N", 0.9912, 0.8272, 0.0114], ["N", 0.0058, 0.3357, 0.0145], ["Ga", 0.1669, 0.6664, 0.0554], ["Ga", 0.3332, 0.999, 0.0556], ["Ga", 0.1644, 0.1646, 0.0551], ["Ga", 0.3337, 0.501, 0.055], ["Ga", 0.5011, 0.8344, 0.0543], ["Ga", 0.5011, 0.3343, 0.0555], ["Ga", 0.6666, 0.6673, 0.0541], ["Ga", 0.8341, 0.0009, 0.0531], ["Ga", 0.6673, 0.1684, 0.0543], ["Ga", 0.8354, 0.5, 0.0566], ["Ga", 0.9985, 0.8333, 0.054], ["Ga", 0.0003, 0.3338, 0.0553], ["N", 0.0, 0.5, 0.0683], ["N", 0.1667, 0.8333, 0.0683], ["N", 0.0, 0.0, 0.0683], ["N", 0.1667, 0.3333, 0.0683], ["N", 0.3333, 0.6667, 0.0683], ["N", 0.3333, 0.1667, 0.0683], ["N", 0.5, 0.5, 0.0683], ["N", 0.6667, 0.8333, 0.0683], ["N", 0.5, 0.0, 0.0683], ["N", 0.6667, 0.3333, 0.0683], ["N", 0.8333, 0.6667, 0.0683], ["N", 0.8333, 0.1667, 0.0683], ["Ga", 0.0, 0.5, 0.1096], ["Ga", 0.1667, 0.8333, 0.1096], ["Ga", 0.0, 0.0, 0.1096], ["Ga", 0.1667, 0.3333, 0.1096], ["Ga", 0.3333, 0.6667, 0.1096], ["Ga", 0.3333, 0.1667, 0.1096], ["Ga", 0.5, 0.5, 0.1096], ["Ga", 0.6667, 0.8333, 0.1096], ["Ga", 0.5, 0.0, 0.1096], ["Ga", 0.6667, 0.3333, 0.1096], ["Ga", 0.8333, 0.6667, 0.1096], ["Ga", 0.8333, 0.1667, 0.1096], ["N", 0.1667, 0.6667, 0.1231], ["N", 0.3333, 1.0, 0.1231], ["N", 0.1667, 0.1667, 0.1231], ["N", 0.3333, 0.5, 0.1231], ["N", 0.5, 0.8333, 0.1231], ["N", 0.5, 0.3333, 0.1231], ["N", 0.6667, 0.6667, 0.1231], ["N", 0.8333, 1.0, 0.1231], ["N", 0.6667, 0.1667, 0.1231], ["N", 0.8333, 0.5, 0.1231], ["N", 0.0, 0.8333, 0.1231], ["N", 1.0, 0.3333, 0.1231], ["Ga", 0.1667, 0.6667, 0.1644], ["Ga", 0.3333, 1.0, 0.1644], ["Ga", 0.1667, 0.1667, 0.1644], ["Ga", 0.3333, 0.5, 0.1644], ["Ga", 0.5, 0.8333, 0.1644], ["Ga", 0.5, 0.3333, 0.1644], ["Ga", 0.6667, 0.6667, 0.1644], ["Ga", 0.8333, 1.0, 0.1644], ["Ga", 0.6667, 0.1667, 0.1644], ["Ga", 0.8333, 0.5, 0.1644], ["Ga", 0.0, 0.8333, 0.1644], ["Ga", 1.0, 0.3333, 0.1644], ["N", 0.0, 0.5, 0.1779], ["N", 0.1667, 0.8333, 0.1779], ["N", 0.0, 0.0, 0.1779], ["N", 0.1667, 0.3333, 0.1779], ["N", 0.3333, 0.6667, 0.1779], ["N", 0.3333, 0.1667, 0.1779], ["N", 0.5, 0.5, 0.1779], ["N", 0.6667, 0.8333, 0.1779], ["N", 0.5, 0.0, 0.1779], ["N", 0.6667, 0.3333, 0.1779], ["N", 0.8333, 0.6667, 0.1779], ["N", 0.8333, 0.1667, 0.1779], ["Ga", 0.0, 0.5, 0.2192], ["Ga", 0.1667, 0.8333, 0.2192], ["Ga", 0.0, 0.0, 0.2192], ["Ga", 0.1667, 0.3333, 0.2192], ["Ga", 0.3333, 0.6667, 0.2192], ["Ga", 0.3333, 0.1667, 0.2192], ["Ga", 0.5, 0.5, 0.2192], ["Ga", 0.6667, 0.8333, 0.2192], ["Ga", 0.5, 0.0, 0.2192], ["Ga", 0.6667, 0.3333, 0.2192], ["Ga", 0.8333, 0.6667, 0.2192], ["Ga", 0.8333, 0.1667, 0.2192], ["N", 0.1667, 0.6667, 0.2327], ["N", 0.3333, 1.0, 0.2327], ["N", 0.1667, 0.1667, 0.2327], ["N", 0.3333, 0.5, 0.2327], ["N", 0.5, 0.8333, 0.2327], ["N", 0.5, 0.3333, 0.2327], ["N", 0.6667, 0.6667, 0.2327], ["N", 0.8333, 1.0, 0.2327], ["N", 0.6667, 0.1667, 0.2327], ["N", 0.8333, 0.5, 0.2327], ["N", 0.0, 0.8333, 0.2327], ["N", 1.0, 0.3333, 0.2327], ["H", 0.3333, 1.0, 0.2542], ["H", 0.1667, 0.1667, 0.2542], ["H", 0.3333, 0.5, 0.2542], ["H", 0.5, 0.8333, 0.2542], ["H", 0.6667, 0.6667, 0.2542], ["H", 0.6667, 0.1667, 0.2542], ["H", 0.8333, 0.5, 0.2542], ["H", 0.0, 0.8333, 0.2542], ["H", 1.0, 0.3333, 0.2542], ["O", 0.7011, 0.3783, 0.6316], ["O", 0.1921, 0.8336, 0.6295], ["O", 0.1452, 0.1005, 0.82], ["Pr", 0.6758, 0.2044, 0.7869], ["O", 0.813, 0.8722, 0.7648], ["Si", 0.098, 0.752, 0.8096], ["O", 0.0389, 0.5332, 0.9613], ["O", 0.2987, 0.016, 0.85], ["Pr", 0.5218, 0.8726, 0.9256], ["O", 0.1764, 0.5684, 0.7848], ["O", 0.9229, 0.3545, 0.7959], ["O", 0.267, 0.8621, 0.8049], ["Pr", 0.8126, 0.3966, 0.9304], ["O", 0.1869, 0.3137, 0.9637], ["Pr", 0.3403, 0.2638, 0.737], ["O", 0.6586, 0.5996, 0.6769], ["Pr", 0.9387, 0.2074, 0.7249], ["O", 0.348, 0.7954, 0.8501], ["Si", 0.7004, 0.1362, 0.8857], ["O", 0.584, 0.5647, 0.7957], ["Si", 0.8209, 0.6666, 0.6897], ["O", 0.5372, 0.2491, 0.704], ["O", 0.4863, 0.5125, 0.7186], ["O", 0.3656, 0.1206, 0.6313], ["O", 0.7026, 0.1324, 0.6964], ["O", 0.0478, 0.8364, 0.8301], ["O", 0.4584, 0.6156, 0.8524], ["Pr", 0.5766, 0.6831, 0.7573], ["O", 0.427, 0.6177, 0.6728], ["O", 0.5469, 0.9952, 0.8827], ["O", 0.3951, 0.6247, 0.9054], ["O", 0.5303, 0.0654, 0.7416], ["O", 0.1533, 0.2924, 0.6326], ["O", 0.0443, 0.7448, 0.7778], ["Si", 0.5488, 0.6318, 0.6953], ["Pr", 0.3561, 0.4163, 0.8202], ["Pr", 0.9854, 0.1858, 0.9318], ["O", 0.3914, 0.9403, 0.6669], ["O", 0.8851, 0.6599, 0.9218], ["O", 0.3028, 0.4316, 0.7674], ["Pr", 0.4942, 0.3281, 0.6631], ["O", 0.7344, 0.5014, 0.9707], ["Si", 0.5143, 0.6248, 0.8845], ["O", 0.1742, 0.6976, 0.9161], ["O", 0.5233, 0.0334, 0.8226], ["O", 0.1736, 0.987, 0.6698], ["Pr", 0.0527, 0.9839, 0.775], ["Si", 0.0195, 0.968, 0.6632], ["O", 0.8648, 0.2484, 0.9627], ["Pr", 0.9228, 0.5429, 0.7485], ["Si", 0.847, 0.5243, 0.64], ["Si", 0.3245, 0.3187, 0.9494], ["O", 0.0935, 0.1606, 0.7442], ["O", 0.6462, 0.7826, 0.8909], ["Pr", 0.0225, 0.1899, 0.8532], ["Pr", 0.6833, 0.64, 0.9358], ["O", 0.7943, 0.0983, 0.766], ["O", 0.8462, 0.0045, 0.8146], ["Pr", 0.6129, 0.8839, 0.8437], ["Si", 0.6278, 0.1869, 0.7192], ["O", 0.6621, 0.0451, 0.6213], ["Pr", 0.1524, 0.604, 0.6767], ["Si", 0.6047, 0.4292, 0.7975], ["O", 0.5674, 0.2758, 0.9342], ["Si", 0.766, 0.9632, 0.7845], ["Si", 0.4362, 0.1288, 0.9434], ["Si", 0.0615, 0.4751, 0.8093], ["O", 0.4692, 0.4926, 0.6286], ["O", 0.0889, 0.4414, 0.7375], ["O", 0.0859, 0.3674, 0.6813], ["O", 0.0702, 0.0016, 0.8733], ["O", 0.1348, 0.4225, 0.8321], ["O", 0.8398, 0.6539, 0.6272], ["O", 0.0175, 0.1069, 0.6759], ["O", 0.3411, 0.1812, 0.964], ["O", 0.002, 0.9883, 0.9553], ["O", 0.1582, 0.8111, 0.9624], ["Pr", 0.0838, 0.8822, 0.9196], ["O", 0.3206, 0.6964, 0.9614], ["O", 0.599, 0.8602, 0.7907], ["O", 0.5984, 0.7694, 0.6312], ["O", 0.7532, 0.1085, 0.9161], ["O", 0.7033, 0.284, 0.8861], ["O", 0.3521, 0.6666, 0.7435], ["O", 0.4834, 0.0322, 0.9613], ["O", 0.9822, 0.5104, 0.6311], ["O", 0.9067, 0.8283, 0.6797], ["O", 0.872, 0.5616, 0.6742], ["O", 0.7567, 0.4587, 0.788], ["Si", 0.1412, 0.994, 0.8442], ["O", 0.3393, 0.0415, 0.9174], ["Pr", 0.4495, 0.2671, 0.881], ["Si", 0.4546, 0.6249, 0.6388], ["O", 0.3209, 0.6356, 0.6281], ["O", 0.8177, 0.645, 0.7228], ["O", 0.2858, 0.2927, 0.68], ["O", 0.4604, 0.462, 0.9607], ["O", 0.5601, 0.5129, 0.8941], ["Si", 0.1727, 0.6787, 0.95], ["Pr", 0.3035, 0.8628, 0.7479], ["Pr", 0.2053, 0.5717, 0.8774], ["O", 0.0439, 0.341, 0.8938], ["O", 0.9864, 0.9641, 0.6304], ["O", 0.4965, 0.3079, 0.7751], ["O", 0.2921, 0.277, 0.9176], ["O", 0.5443, 0.3612, 0.8286], ["O", 0.0529, 0.6044, 0.8254], ["Pr", 0.603, 0.9444, 0.6677], ["O", 0.6218, 0.791, 0.7054], ["O", 0.2422, 0.0243, 0.7489], ["Si", 0.2304, 0.5194, 0.7564], ["O", 0.6512, 0.8193, 0.9582], ["Si", 0.3676, 0.9312, 0.8337], ["Si", 0.141, 0.2718, 0.6664], ["Si", 0.2823, 0.9685, 0.6494], ["O", 0.7635, 0.3057, 0.737], ["O", 0.7894, 0.1173, 0.8603], ["O", 0.283, 0.3016, 0.8597], ["O", 0.1311, 0.6996, 0.7144]]}, "structure_after_r2scan": {"lattice_angstrom": [[9.567, 5.524, 0.0], [-9.567, 5.524, 0.0], [0.0, 0.0, 47.39]], "sites_fractional": [["Ga", 0.9958, 0.4956, 0.5932], ["Ga", 0.1667, 0.8296, 0.5913], ["Ga", 0.9969, 0.9938, 0.5928], ["Ga", 0.1608, 0.3228, 0.5952], ["Ga", 0.3237, 0.6607, 0.5896], ["Ga", 0.3328, 0.1554, 0.5931], ["Ga", 0.4932, 0.4958, 0.5904], ["Ga", 0.657, 0.8266, 0.5945], ["Ga", 0.5163, 0.0045, 0.5918], ["Ga", 0.6686, 0.3389, 0.5921], ["Ga", 0.8333, 0.6683, 0.5901], ["Ga", 0.8102, 0.1502, 0.5935], ["N", 0.1585, 0.6597, 0.578], ["N", 0.3401, 0.9955, 0.5788], ["N", 0.1671, 0.1601, 0.58], ["N", 0.3232, 0.4905, 0.578], ["N", 0.4953, 0.8287, 0.5784], ["N", 0.4959, 0.3288, 0.5801], ["N", 0.6621, 0.6642, 0.5787], ["N", 0.827, 0.9923, 0.5801], ["N", 0.6657, 0.1765, 0.5765], ["N", 0.8334, 0.4996, 0.5776], ["N", 0.0019, 0.8326, 0.5777], ["N", 0.9904, 0.3222, 0.5821], ["Ga", 0.1649, 0.6656, 0.537], ["Ga", 0.3349, 0.9997, 0.5375], ["Ga", 0.1669, 0.1661, 0.5382], ["Ga", 0.3312, 0.4979, 0.5372], ["Ga", 0.5, 0.8332, 0.5372], ["Ga", 0.4996, 0.3322, 0.5377], ["Ga", 0.6663, 0.6673, 0.5374], ["Ga", 0.8323, 0.9987, 0.5381], ["Ga", 0.6669, 0.1684, 0.5363], ["Ga", 0.8336, 0.4996, 0.537], ["Ga", 0.0006, 0.8337, 0.537], ["Ga", 0.9986, 0.3316, 0.5389], ["N", 0.0, 0.5, 0.5237], ["N", 0.1667, 0.8333, 0.5237], ["N", 0.0, 0.0, 0.5237], ["N", 0.1667, 0.3333, 0.5237], ["N", 0.3333, 0.6667, 0.5237], ["N", 0.3333, 0.1667, 0.5237], ["N", 0.5, 0.5, 0.5237], ["N", 0.6667, 0.8333, 0.5237], ["N", 0.5, 0.0, 0.5237], ["N", 0.6667, 0.3333, 0.5237], ["N", 0.8333, 0.6667, 0.5237], ["N", 0.8333, 0.1667, 0.5237], ["Ga", 0.0, 0.5, 0.4824], ["Ga", 0.1667, 0.8333, 0.4824], ["Ga", 0.0, 0.0, 0.4824], ["Ga", 0.1667, 0.3333, 0.4824], ["Ga", 0.3333, 0.6667, 0.4824], ["Ga", 0.3333, 0.1667, 0.4824], ["Ga", 0.5, 0.5, 0.4824], ["Ga", 0.6667, 0.8333, 0.4824], ["Ga", 0.5, 0.0, 0.4824], ["Ga", 0.6667, 0.3333, 0.4824], ["Ga", 0.8333, 0.6667, 0.4824], ["Ga", 0.8333, 0.1667, 0.4824], ["N", 0.1667, 0.6667, 0.4689], ["N", 0.3333, 1.0, 0.4689], ["N", 0.1667, 0.1667, 0.4689], ["N", 0.3333, 0.5, 0.4689], ["N", 0.5, 0.8333, 0.4689], ["N", 0.5, 0.3333, 0.4689], ["N", 0.6667, 0.6667, 0.4689], ["N", 0.8333, 1.0, 0.4689], ["N", 0.6667, 0.1667, 0.4689], ["N", 0.8333, 0.5, 0.4689], ["N", 0.0, 0.8333, 0.4689], ["N", 1.0, 0.3333, 0.4689], ["Ga", 0.1667, 0.6667, 0.4276], ["Ga", 0.3333, 1.0, 0.4276], ["Ga", 0.1667, 0.1667, 0.4276], ["Ga", 0.3333, 0.5, 0.4276], ["Ga", 0.5, 0.8333, 0.4276], ["Ga", 0.5, 0.3333, 0.4276], ["Ga", 0.6667, 0.6667, 0.4276], ["Ga", 0.8333, 1.0, 0.4276], ["Ga", 0.6667, 0.1667, 0.4276], ["Ga", 0.8333, 0.5, 0.4276], ["Ga", 0.0, 0.8333, 0.4276], ["Ga", 1.0, 0.3333, 0.4276], ["N", 0.0, 0.5, 0.4141], ["N", 0.1667, 0.8333, 0.4141], ["N", 0.0, 0.0, 0.4141], ["N", 0.1667, 0.3333, 0.4141], ["N", 0.3333, 0.6667, 0.4141], ["N", 0.3333, 0.1667, 0.4141], ["N", 0.5, 0.5, 0.4141], ["N", 0.6667, 0.8333, 0.4141], ["N", 0.5, 0.0, 0.4141], ["N", 0.6667, 0.3333, 0.4141], ["N", 0.8333, 0.6667, 0.4141], ["N", 0.8333, 0.1667, 0.4141], ["Ga", 0.0, 0.5, 0.3728], ["Ga", 0.1667, 0.8333, 0.3728], ["Ga", 0.0, 0.0, 0.3728], ["Ga", 0.1667, 0.3333, 0.3728], ["Ga", 0.3333, 0.6667, 0.3728], ["Ga", 0.3333, 0.1667, 0.3728], ["Ga", 0.5, 0.5, 0.3728], ["Ga", 0.6667, 0.8333, 0.3728], ["Ga", 0.5, 0.0, 0.3728], ["Ga", 0.6667, 0.3333, 0.3728], ["Ga", 0.8333, 0.6667, 0.3728], ["Ga", 0.8333, 0.1667, 0.3728], ["N", 0.1667, 0.6667, 0.3593], ["N", 0.3333, 1.0, 0.3593], ["N", 0.1667, 0.1667, 0.3593], ["N", 0.3333, 0.5, 0.3593], ["N", 0.5, 0.8333, 0.3593], ["N", 0.5, 0.3333, 0.3593], ["N", 0.6667, 0.6667, 0.3593], ["N", 0.8333, 1.0, 0.3593], ["N", 0.6667, 0.1667, 0.3593], ["N", 0.8333, 0.5, 0.3593], ["N", 0.0, 0.8333, 0.3593], ["N", 1.0, 0.3333, 0.3593], ["H", 0.3333, 1.0, 0.3378], ["H", 0.1667, 0.1667, 0.3378], ["H", 0.3333, 0.5, 0.3378], ["H", 0.5, 0.8333, 0.3378], ["H", 0.6667, 0.6667, 0.3378], ["H", 0.6667, 0.1667, 0.3378], ["H", 0.8333, 0.5, 0.3378], ["H", 0.0, 0.8333, 0.3378], ["H", 1.0, 0.3333, 0.3378], ["Ga", 0.0081, 0.5035, 0.0001], ["Ga", 0.1653, 0.836, 0.0016], ["Ga", 0.9999, 0.0001, 0.9943], ["Ga", 0.1694, 0.3351, 0.0023], ["Ga", 0.3369, 0.6753, 0.0004], ["Ga", 0.3341, 0.1701, 0.0038], ["Ga", 0.4994, 0.5029, 0.9996], ["Ga", 0.6704, 0.8382, 0.9975], ["Ga", 0.5009, 0.0084, 1.0], ["Ga", 0.6708, 0.3544, 0.9945], ["Ga", 0.8294, 0.6522, 0.0007], ["Ga", 0.8389, 0.1843, 0.9976], ["N", 0.1705, 0.6722, 0.0147], ["N", 0.3323, 0.0022, 0.0144], ["N", 0.1634, 0.1629, 0.0138], ["N", 0.3364, 0.5073, 0.0134], ["N", 0.5056, 0.8423, 0.0126], ["N", 0.5043, 0.3395, 0.0133], ["N", 0.6674, 0.669, 0.0126], ["N", 0.8373, 0.0096, 0.0102], ["N", 0.6679, 0.1786, 0.011], ["N", 0.8415, 0.4952, 0.0152], ["N", 0.9933, 0.8314, 0.0116], ["N", 0.0079, 0.3398, 0.0146], ["Ga", 0.1666, 0.6665, 0.0551], ["Ga", 0.3335, 0.9997, 0.0554], ["Ga", 0.1646, 0.1649, 0.0548], ["Ga", 0.3341, 0.5013, 0.0547], ["Ga", 0.5014, 0.8349, 0.0541], ["Ga", 0.5029, 0.3353, 0.0546], ["Ga", 0.6666, 0.6673, 0.0541], ["Ga", 0.8346, 0.002, 0.0527], ["Ga", 0.6679, 0.1701, 0.0531], ["Ga", 0.8342, 0.4984, 0.0551], ["Ga", 0.9982, 0.8336, 0.0538], ["Ga", 0.0004, 0.3342, 0.055], ["N", 0.0, 0.5, 0.0683], ["N", 0.1667, 0.8333, 0.0683], ["N", 0.0, 0.0, 0.0683], ["N", 0.1667, 0.3333, 0.0683], ["N", 0.3333, 0.6667, 0.0683], ["N", 0.3333, 0.1667, 0.0683], ["N", 0.5, 0.5, 0.0683], ["N", 0.6667, 0.8333, 0.0683], ["N", 0.5, 0.0, 0.0683], ["N", 0.6667, 0.3333, 0.0683], ["N", 0.8333, 0.6667, 0.0683], ["N", 0.8333, 0.1667, 0.0683], ["Ga", 0.0, 0.5, 0.1096], ["Ga", 0.1667, 0.8333, 0.1096], ["Ga", 0.0, 0.0, 0.1096], ["Ga", 0.1667, 0.3333, 0.1096], ["Ga", 0.3333, 0.6667, 0.1096], ["Ga", 0.3333, 0.1667, 0.1096], ["Ga", 0.5, 0.5, 0.1096], ["Ga", 0.6667, 0.8333, 0.1096], ["Ga", 0.5, 0.0, 0.1096], ["Ga", 0.6667, 0.3333, 0.1096], ["Ga", 0.8333, 0.6667, 0.1096], ["Ga", 0.8333, 0.1667, 0.1096], ["N", 0.1667, 0.6667, 0.1231], ["N", 0.3333, 1.0, 0.1231], ["N", 0.1667, 0.1667, 0.1231], ["N", 0.3333, 0.5, 0.1231], ["N", 0.5, 0.8333, 0.1231], ["N", 0.5, 0.3333, 0.1231], ["N", 0.6667, 0.6667, 0.1231], ["N", 0.8333, 1.0, 0.1231], ["N", 0.6667, 0.1667, 0.1231], ["N", 0.8333, 0.5, 0.1231], ["N", 0.0, 0.8333, 0.1231], ["N", 1.0, 0.3333, 0.1231], ["Ga", 0.1667, 0.6667, 0.1644], ["Ga", 0.3333, 1.0, 0.1644], ["Ga", 0.1667, 0.1667, 0.1644], ["Ga", 0.3333, 0.5, 0.1644], ["Ga", 0.5, 0.8333, 0.1644], ["Ga", 0.5, 0.3333, 0.1644], ["Ga", 0.6667, 0.6667, 0.1644], ["Ga", 0.8333, 1.0, 0.1644], ["Ga", 0.6667, 0.1667, 0.1644], ["Ga", 0.8333, 0.5, 0.1644], ["Ga", 0.0, 0.8333, 0.1644], ["Ga", 1.0, 0.3333, 0.1644], ["N", 0.0, 0.5, 0.1779], ["N", 0.1667, 0.8333, 0.1779], ["N", 0.0, 0.0, 0.1779], ["N", 0.1667, 0.3333, 0.1779], ["N", 0.3333, 0.6667, 0.1779], ["N", 0.3333, 0.1667, 0.1779], ["N", 0.5, 0.5, 0.1779], ["N", 0.6667, 0.8333, 0.1779], ["N", 0.5, 0.0, 0.1779], ["N", 0.6667, 0.3333, 0.1779], ["N", 0.8333, 0.6667, 0.1779], ["N", 0.8333, 0.1667, 0.1779], ["Ga", 0.0, 0.5, 0.2192], ["Ga", 0.1667, 0.8333, 0.2192], ["Ga", 0.0, 0.0, 0.2192], ["Ga", 0.1667, 0.3333, 0.2192], ["Ga", 0.3333, 0.6667, 0.2192], ["Ga", 0.3333, 0.1667, 0.2192], ["Ga", 0.5, 0.5, 0.2192], ["Ga", 0.6667, 0.8333, 0.2192], ["Ga", 0.5, 0.0, 0.2192], ["Ga", 0.6667, 0.3333, 0.2192], ["Ga", 0.8333, 0.6667, 0.2192], ["Ga", 0.8333, 0.1667, 0.2192], ["N", 0.1667, 0.6667, 0.2327], ["N", 0.3333, 1.0, 0.2327], ["N", 0.1667, 0.1667, 0.2327], ["N", 0.3333, 0.5, 0.2327], ["N", 0.5, 0.8333, 0.2327], ["N", 0.5, 0.3333, 0.2327], ["N", 0.6667, 0.6667, 0.2327], ["N", 0.8333, 1.0, 0.2327], ["N", 0.6667, 0.1667, 0.2327], ["N", 0.8333, 0.5, 0.2327], ["N", 0.0, 0.8333, 0.2327], ["N", 1.0, 0.3333, 0.2327], ["H", 0.3333, 1.0, 0.2542], ["H", 0.1667, 0.1667, 0.2542], ["H", 0.3333, 0.5, 0.2542], ["H", 0.5, 0.8333, 0.2542], ["H", 0.6667, 0.6667, 0.2542], ["H", 0.6667, 0.1667, 0.2542], ["H", 0.8333, 0.5, 0.2542], ["H", 0.0, 0.8333, 0.2542], ["H", 1.0, 0.3333, 0.2542], ["O", 0.6922, 0.3764, 0.6324], ["O", 0.1926, 0.8375, 0.6293], ["O", 0.1305, 0.1202, 0.8213], ["Pr", 0.6615, 0.2184, 0.7895], ["O", 0.799, 0.8976, 0.764], ["Si", 0.083, 0.7689, 0.8093], ["O", 0.0458, 0.5482, 0.9609], ["O", 0.2862, 0.0303, 0.8495], ["Pr", 0.524, 0.8692, 0.9272], ["O", 0.0963, 0.535, 0.7807], ["O", 0.8981, 0.3328, 0.8144], ["O", 0.2544, 0.8704, 0.8051], ["Pr", 0.8369, 0.4178, 0.929], ["O", 0.188, 0.3174, 0.9639], ["Pr", 0.3269, 0.2833, 0.7395], ["O", 0.6389, 0.5966, 0.6785], ["Pr", 0.9291, 0.2222, 0.7253], ["O", 0.339, 0.8093, 0.8507], ["Si", 0.6915, 0.1351, 0.8898], ["O", 0.5861, 0.586, 0.7942], ["Si", 0.8041, 0.6645, 0.6899], ["O", 0.5313, 0.2603, 0.7053], ["O", 0.4696, 0.5314, 0.7222], ["O", 0.3603, 0.124, 0.6323], ["O", 0.6916, 0.1355, 0.6989], ["O", 0.0357, 0.8582, 0.8291], ["O", 0.4658, 0.6357, 0.8524], ["Pr", 0.5629, 0.7108, 0.759], ["O", 0.4122, 0.6175, 0.6737], ["O", 0.5404, 0.993, 0.8853], ["O", 0.4006, 0.6317, 0.9058], ["O", 0.5236, 0.0825, 0.7443], ["O", 0.151, 0.2861, 0.633], ["O", 0.032, 0.7658, 0.7772], ["Si", 0.5352, 0.6378, 0.6968], ["Pr", 0.358, 0.4408, 0.8205], ["Pr", 0.9925, 0.1978, 0.9298], ["O", 0.3876, 0.946, 0.6679], ["O", 0.8991, 0.6757, 0.9199], ["O", 0.2828, 0.4477, 0.7707], ["Pr", 0.4832, 0.3285, 0.664], ["O", 0.7501, 0.5319, 0.9691], ["Si", 0.52, 0.6357, 0.8844], ["O", 0.1891, 0.7193, 0.9162], ["O", 0.5122, 0.0501, 0.8242], ["O", 0.1635, 0.9825, 0.6697], ["Pr", 0.0365, 0.0009, 0.7773], ["Si", 0.0095, 0.9632, 0.663], ["O", 0.8822, 0.266, 0.9624], ["Pr", 0.9155, 0.5634, 0.7477], ["Si", 0.8393, 0.5213, 0.6413], ["Si", 0.3263, 0.3249, 0.9495], ["O", 0.0826, 0.1816, 0.7468], ["O", 0.6517, 0.7906, 0.8919], ["Pr", 0.0028, 0.2203, 0.8471], ["Pr", 0.6906, 0.6486, 0.934], ["O", 0.7927, 0.1294, 0.7684], ["O", 0.8407, 0.0215, 0.815], ["Pr", 0.6051, 0.8993, 0.8454], ["Si", 0.6221, 0.1998, 0.7212], ["O", 0.6615, 0.0472, 0.6217], ["Pr", 0.1486, 0.5936, 0.6822], ["Si", 0.6047, 0.4496, 0.7971], ["O", 0.6017, 0.2849, 0.9488], ["Si", 0.7573, 0.988, 0.7853], ["Si", 0.4532, 0.141, 0.9453], ["Si", 0.0363, 0.4822, 0.8129], ["O", 0.4642, 0.4948, 0.6297], ["O", 0.1023, 0.4645, 0.7307], ["O", 0.0633, 0.3542, 0.6801], ["O", 0.0662, 0.0163, 0.8755], ["O", 0.151, 0.4669, 0.8318], ["O", 0.8351, 0.652, 0.628], ["O", 0.0086, 0.1014, 0.6761], ["O", 0.3441, 0.1871, 0.9635], ["O", 0.0091, 0.9977, 0.9548], ["O", 0.1636, 0.824, 0.9625], ["Pr", 0.0934, 0.8979, 0.9196], ["O", 0.3246, 0.7048, 0.9618], ["O", 0.5914, 0.8875, 0.7922], ["O", 0.5904, 0.7714, 0.6324], ["O", 0.7498, 0.1017, 0.9189], ["O", 0.6874, 0.2794, 0.8914], ["O", 0.3339, 0.6894, 0.7515], ["O", 0.4702, 0.0176, 0.9611], ["O", 0.9755, 0.5085, 0.6327], ["O", 0.8932, 0.824, 0.679], ["O", 0.8526, 0.5551, 0.6757], ["O", 0.7568, 0.4702, 0.7888], ["Si", 0.128, 0.0124, 0.8451], ["O", 0.3712, 0.0848, 0.9163], ["Pr", 0.4309, 0.2759, 0.8795], ["Si", 0.4467, 0.6262, 0.6398], ["O", 0.3123, 0.6324, 0.6283], ["O", 0.801, 0.653, 0.7231], ["O", 0.2758, 0.2962, 0.6821], ["O", 0.4647, 0.4676, 0.9603], ["O", 0.5603, 0.5183, 0.8933], ["Si", 0.1803, 0.6937, 0.9499], ["Pr", 0.2898, 0.8866, 0.7489], ["Pr", 0.2129, 0.5848, 0.8786], ["O", 0.026, 0.3681, 0.8963], ["O", 0.9758, 0.9599, 0.6302], ["O", 0.495, 0.3276, 0.7751], ["O", 0.2909, 0.2884, 0.9175], ["O", 0.5418, 0.3826, 0.8284], ["O", 0.033, 0.6206, 0.8249], ["Pr", 0.5986, 0.9546, 0.6685], ["O", 0.6081, 0.7998, 0.7051], ["O", 0.2337, 0.0513, 0.7528], ["Si", 0.2097, 0.5304, 0.7576], ["O", 0.6559, 0.815, 0.9591], ["Si", 0.3551, 0.9424, 0.834], ["Si", 0.1304, 0.2659, 0.6669], ["Si", 0.277, 0.9697, 0.6498], ["O", 0.763, 0.3221, 0.7372], ["O", 0.7812, 0.1202, 0.8639], ["O", 0.2679, 0.3223, 0.86], ["O", 0.1221, 0.7148, 0.7164]]}, "definitions": "The barrier for holes is the channel's valence edge less the insulator's, and that for electrons is the insulator's conduction edge less the channel's. By our own rule, the glass's valence edge passes over one filled level for every 20 anions, which in oxides usually puts it 0.2 to 0.7 eV under the highest, and with nitrogen can put it further. Its conduction edge passes over up to as many empty levels that are spread over fewer than ten atoms.", "run_times": ["r²SCAN and HSE06 on the channel's crystal in our DFT code (4 atoms): 11 s on 16 vCPUs (Intel Xeon).", "melt, quench and vibrations of the glass with PET-MAD, 6 runs (99 atoms): 2,233 to 3,428 s each on 4 vCPUs (AMD EPYC).", "r²SCAN relaxation of the glass in our DFT code, 6 runs (99 atoms): 174 to 683 s each on 16 vCPUs (AMD EPYC, Intel Xeon).", "levels of the glass in our DFT code, once with HSE06 and twice with dielectric-dependent PBE0, 6 runs (99 atoms): 172 to 386 s each on 16 vCPUs (AMD EPYC, Intel Xeon).", "melt and quench of the insulator on the channel with PET-MAD, 10 runs (287 atoms): 838 to 1,955 s each on 16 vCPUs (AMD EPYC, Intel Xeon).", "r²SCAN relaxation of the stack in our DFT code, 10 runs (377 atoms): 480 to 1,326 s each on 16 vCPUs (AMD EPYC, Intel Xeon)."]}